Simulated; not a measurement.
{"formula": "LaNbNi2Sn2", "space_group": "Pmn2_1", "property": "refractive index and optical absorption", "method": {"name": "r²SCAN by independent particles, moved to HSE06's gap, without excitons, local fields, phonons or spin–orbit coupling", "program": "dft", "known_error": "In our tests on 54 crystals with direct gaps over 1.2 eV, it missed the refractive index measured below the gap by 3% on average, while Abbe numbers were about a quarter too high, and absorption near the edge was often only half the measured."}, "notes": ["r²SCAN misplaces the f levels of La, so the transitions from or to them are unreliable.", "The onsets share the error of HSE06's gap. In our tests on eight compounds of Cr, Fe, Co or Ni without moments, HSE06's gap was always wider than the measured one, by 0.5 to 2.3 eV, about as much as it lay above plain r²SCAN's.", "Coordinates of k are in the reciprocal axes of the conventional cell.", "The remaining notes are on the crystal's structure and ground state.", "In an intermetallic compound, boride, carbide or silicide of a transition metal, the gap in r²SCAN can be too wide as well as too narrow."], "caution": "Some of these results are doubtful; see the notes after them.", "values": {"refractive_index_at_long_wavelengths": 5.13, "electronic_permittivity": 26.3, "refractive_index_at_589_nm": 4.1, "refractive_index_at_589_nm_by_polarisation": {"along a": 4.11, "along b": 4.09, "along c": 4.12}, "birefringence_at_long_wavelengths": 0.104, "birefringence_at_589_nm": 0.031, "abbe_number": null, "onset_of_direct_absorption_at_1_per_μm_eV": 0.56, "onset_above_band_gap_eV": 0.18, "onset_of_direct_absorption_at_10_per_μm_eV": 0.94, "direct_absorption_at_589_nm_per_μm": 60, "efficiency_of_an_ideal_solar_cell_0.5_μm_thick_by_direct_absorption_percent": 8.2}, "structure": {"cell": {"a": 4.368, "b": 9.066, "c": 6.343}, "sites": [["La", "2a", 0, 0.1169, 0], ["Nb", "2a", 0, 0.6178, 0.0029], ["Ni", "2a", 0, 0.3944, 0.2609], ["Ni", "2a", 0, 0.831, 0.2246], ["Sn", "2a", 0, 0.1569, 0.497], ["Sn", "2a", 0, 0.6123, 0.5137]], "relaxed_in": "r²SCAN", "starting_structure": "a calculated one from the Open Quantum Materials Database"}, "ground_state": {"method": "r²SCAN", "program": "dft", "energy_above_hull_meV_per_atom": 52, "magnetic_order": "none"}, "notes_on_the_results": {"notes": ["Every transition is moved up by 0.05 eV, which makes the least direct gap 0.52 eV, as in HSE06. The band gap in HSE06 is 0.38 eV, and without phonons nothing is absorbed between the two.", "The transition across r²SCAN's least direct gap, at a point near k = (0.4, 0, 0), is weak: its Kane energy 2|p|²/m is 0.22 eV, as a mean over polarisations (0.38 along a, 0.00 along b and 0.29 along c). The first transition at that point whose mean Kane energy is 1 eV or more lies 2.06 eV higher.", "Some polarisation reaches 1 per μm at 0.54 eV, and at 0.63 eV all of them do, a spread of 0.09 eV. By axis, it is first reached at 0.54 eV along a, 0.63 eV along b and 0.55 eV along c.", "Up to 8 eV, the mean ε₂, smoothed by 0.1 eV, has a peak of 25 at 1.8 eV.", "Light of 589 nm lies above the direct gap, so the index there is the real part of a complex one, which we haven't tested and which can change fast with the wavelength. The mean index doesn't rise from 656 nm to 486, where it is 4.66 and 3.79, so it has no Abbe number.", "Sunlight (AM1.5G) offers 67.2 mA/cm² above the band gap of 0.38 eV, of which a film 500 nm thick on a mirror, with no reflection at its front, absorbs 64.4 by direct transitions. With only the radiative loss of a perfect absorber with that gap, a film's efficiency would be 8.2%.", "Spin–orbit coupling, which is left out, narrows the least direct gap by 0.09 eV, and may move the onsets by as much."]}, "run_times": {"this_property": ["HSE06 single point with band energies (12 atoms, 72 k-points, bands at 8 k-points): 1.7 min on 16 vCPUs (Intel Xeon).", "r²SCAN single point with independent-particle optics (12 atoms, 120 k-points, 30-point k-mesh for the optics, 191 bands, k·p interpolation between the k-points): 4.0 min on 4 vCPUs (Intel Xeon).", "r²SCAN single point with independent-particle optics (12 atoms, 120 k-points, 1 k-point for the optics, 70 empty bands): 2.3 min on 4 vCPUs (Intel Xeon).", "Together these used 52 vCPU-minutes."]}}